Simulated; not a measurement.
{"formula": "Ba2Ga", "space_group": "I4/mmm", "property": "electric field gradients and quadrupole couplings", "method": {"name": "r²SCAN+rVV10", "program": "dft", "known_error": "These runs use the DFT code's usual PAW data, as the ground state did."}, "notes": ["The gradients are for atoms at rest. Vzz is the tensor's principal value of largest size. A coupling is the size of eQVzz/h, for the isotope's tabulated quadrupole moment Q (Stone, IAEA, INDC(NDS)-0833, 2021).", "The gradients are those of the magnetic state, whose order, uneven filling of the orbitals or slight distortion can give a site a gradient or an asymmetry that the structure's symmetry forbids. Where it makes a site's atoms differ, the largest is given. An NQR line leaves out the hyperfine field of that order, which would split it."], "caution": "Some of these results are doubtful; see the notes after them.", "values": {"sites": {"Ba": {"Vzz_1e21_V_per_m2": 4.98, "asymmetry": 0.0, "isotope": "137Ba", "quadrupole_coupling_size_MHz": 28.4, "highest_NQR_line_MHz": 14.2}, "Ga": {"Vzz_1e21_V_per_m2": -1.38, "asymmetry": 0.0, "Vzz_axis": "along c", "isotope": "69Ga", "quadrupole_coupling_size_MHz": 5.7, "highest_NQR_line_MHz": 2.85}}}, "structure": {"cell": {"a": 4.142, "c": 14.921}, "sites": [["Ba", "4e", 0, 0, 0.3768], ["Ga", "2a", 0, 0, 0]], "relaxed_in": "r²SCAN+rVV10", "starting_structure": "a calculated one from the Alexandria database"}, "ground_state": {"method": "r²SCAN+rVV10", "program": "dft", "energy_above_hull_meV_per_atom": 22, "magnetic_order": "ferromagnetic", "kind_of_order_is_decided_in_this_method": false}, "notes_on_the_results": {"notes": ["At Ba, a coarser mesh of k-points may change the gradient by up to a quarter, or by 0.04 × 10²¹ V/m² where it is small.", "The remaining notes are on the crystal's structure and ground state.", "The magnetic order is undecided, since no order with opposed spins was tried. DFT often gives a metal weak moments that the real one lacks, so this one's may not be real."]}, "run_times": {"this_property": ["r²SCAN+rVV10 single point with electric field gradients (3 atoms, 8,000 k-points, spin-polarised): 6.6 min on 4 vCPUs (Intel Xeon).", "r²SCAN+rVV10 single point with electric field gradients on a coarser k-mesh as a check (3 atoms, 3,087 k-points, spin-polarised): 67 s on 4 vCPUs (Intel Xeon).", "Together these used 31 vCPU-minutes."]}}